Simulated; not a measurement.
{"formula": "Ca10V3O12(PO4)3F2", "space_group": "P-6", "property": "lattice thermal conductivity", "of": {"temperature_K": 300}, "method": {"name": "the phonons' Boltzmann equation with three-phonon, four-phonon and isotope scattering, and wave-like tunnelling between branches, on forces from r²SCAN", "program": "The DFT code, phono3py 4.13 and FourPhonon 1.3, with our own scripts for the force constants", "known_error": "In our tests near 300 K, some in PBEsol, crystals that were too anharmonic for this method or had imaginary modes came out at 0.3 to 4 times the measured value."}, "notes": ["The crystal is taken as perfectly ordered, and any mixing of its elements on one kind of site, as in a solid solution, would usually lower the conductivity, and greatly if their masses differ widely.", "An element's sites are numbered in the order in which the structure lists them.", "Wavevectors q are in the reciprocal axes of the conventional cell.", "The remaining notes are on the crystal's structure and ground state.", "In our tests on thirteen oxides of pentavalent V, the gap in r²SCAN was from 13% narrower than the measured one to 30% wider, and more often wider."], "caution": "Some of these results are doubtful; see the notes after them.", "values": {"conductivity_W_per_m_K": null}, "structure": {"cell": {"a": 9.568, "c": 6.893}, "sites": [["Ca", "2g", 0, 0, 0.2507], ["Ca", "2h", "1/3", "2/3", 0.255], ["Ca", "3j", 0.4183, 0.0902, 0], ["Ca", "3k", 0.4203, 0.3217, 0.5], ["V", "3j", 0.0618, 0.6993, 0], ["P", "3k", 0.043, 0.3036, 0.5], ["O", "3j", 0.1826, 0.1577, 0], ["O", "3j", 0.1955, 0.4649, 0], ["O", "3k", 0.0731, 0.8657, 0.5], ["O", "3k", 0.1633, 0.4853, 0.5], ["O", "6l", -0.0023, 0.5746, 0.1947], ["O", "6l", 0.3185, 0.0682, 0.3204], ["F", "1e", "2/3", "1/3", 0], ["F", "1f", "2/3", "1/3", 0.5]], "relaxed_in": "r²SCAN", "starting_structure": "a calculated one from the Materials Project"}, "ground_state": {"method": "r²SCAN", "program": "dft", "energy_above_hull_meV_per_atom": 4, "magnetic_order": "none"}, "notes_on_the_results": {"notes": ["The conductivity isn't settled, since the calculation gives its phonons a mean width of 9.1% of their frequencies, which is too wide for the method, whose limit is 8%. That width may be the method's error, since the crystal has stiff bonds, with phonons up to 1117 cm⁻¹, and where such bonds swing, as in a molecular ion, this method can overstate four-phonon scattering. Without four-phonon scattering, whose calculated rates are unsure once they are so high, the mean width would be 5.9%. The fitted force constants give no imaginary phonon.", "The solution itself came to 1.13 W/(m K), as a mean over directions. That and the figures below may be far off, and count as no values. In our tests, crystals that were too anharmonic mostly came out at 0.4 to 0.9 times their measured conductivities, but CuI at 4 times. The force constants were fitted to the forces in 48 randomly displaced supercells, with Born charges found by perturbation theory with r²SCAN.", "By direction, the solution came to 1.13 W/(m K) in the plane of a and b, and 1.14 along c.", "The heat capacity is 2.33 MJ/(m³ K). In displacements as large as classical thermal motion's, the cubic forces are 14% of the harmonic ones. The strongest bonds set that figure, which says little of a loosely held atom. Over all the modes, most of which carry little heat, the phonons' widths are on average 9.1% of their frequencies, and would be 5.9% without four-phonon scattering. Four-phonon collisions make 21% of the scattering of those that carry the heat.", "Half of the heat is carried by phonons below 58 cm⁻¹, and nine tenths below 274, in a spectrum that reaches 1117 and whose widest gap runs from 605 to 824. Half is carried by free paths of over 2.2 nm, in modes that hold 0.56% of the heat capacity. Half is carried by phonons that are faster than 3.0 km/s, and half by those that live longer than 0.95 ps. These medians follow whichever modes still carry the heat, so more scattering can raise them.", "By frequency, in steps of 50 cm⁻¹ from zero, the shares of the heat are 44, 26, 8, 8, 3, 3, 2 and 1%, with 5% above 400. By branch, counted from the lowest at each wavevector, the first 6 carry 5, 34, 4, 4, 19 and 1%, and the other 120 together 33%.", "These are the 8 modes with the largest shares of the heat on this mesh of 125 wavevectors, each with its number of equivalent wavevectors, its frequency, speed and lifetime, and their joint share: branch 2 at q = (1/5, 0, 0), ×6, 28 cm⁻¹, 3.5 km/s, 11 ps, 20.6%; branch 5 at q = (1/5, 0, 0), ×6, 49 cm⁻¹, 5.7 km/s, 1.8 ps, 9.2%; branch 5 at q = (0, 0, 1/5), ×2, 67 cm⁻¹, 6.0 km/s, 3.1 ps, 8.1%; branch 2 at q = (1/5, 1/5, 0), ×6, 49 cm⁻¹, 3.3 km/s, 2.9 ps, 4.0%; branch 2 at q = (1/5, 0, 1/5), ×12, 41 cm⁻¹, 3.0 km/s, 0.95 ps, 2.8%; branch 1 at q = (1/5, 0, 1/5), ×12, 39 cm⁻¹, 3.3 km/s, 0.62 ps, 2.2%; branch 2 at q = (2/5, 0, 0), ×6, 54 cm⁻¹, 2.9 km/s, 2.1 ps, 2.1%; branch 2 at q = (1/5, 1/5, 1/5), ×12, 54 cm⁻¹, 2.7 km/s, 0.77 ps, 1.4%. The modes nearest Γ also stand for the longer waves that the mesh misses, so their shares, and those of the lowest frequencies, depend on the mesh. The four-phonon rates are sampled at random, so the lifetime and share of a mode that is scattered mostly that way can be far off.", "It would be 14% higher without four-phonon scattering, the same with one isotope of each element, and the same by relaxation times, which treat every collision as resisting the flow. Tunnelling between modes gives 67% of it, or 0.75 W/(m K), which is left out of the shares of the heat above. Our own correction for the longest sound waves, which phono3py's mesh samples poorly, gives 6% of the conductivity. In grains of 100 nm, whose walls scatter every phonon, it is 1.09 W/(m K), or 96% as much. That includes 0.75 W/(m K) of tunnelling, which was calculated again with the walls' scattering added to the modes' widths. Of the heat in those grains, tunnelling aside, half is carried below 65 cm⁻¹ and nine tenths below 288, and the lowest three branches carry 39%. With tunnelling, the conductivity within such a grain is 1.08 W/(m K) along a, 1.08 along b and 1.12 along c. Tunnelling isn't calculated again for the mean values without four-phonon scattering and with one isotope of each element, but is held at 0.75 W/(m K).", "By the fitted force constants, the lowest optical mode at Γ is 11 cm⁻¹, with 62% of its kinetic energy on O (22% on O6 and 20% on O5) and 30% on Ca (15% on Ca1 and 12% on Ca2); and the lowest mode of the waves that double the cell, at M, is 34 cm⁻¹, with 58% of its kinetic energy on O (25% on O5 and 20% on O6), 22% on Ca and 15% on F. Under 40 cm⁻¹ the fit can be off by tens of cm⁻¹, and can hide a weak instability. A mode can be low because its atoms are heavy, so these shares needn't show which atom is held most loosely.", "At 300 K its phonons are strongly damped. Heat then also shifts their frequencies, which is left out, and can change the value by a third or more. The widths and the four-phonon share may be too high, and the conductivity too low, since the crystal has stiff bonds, with phonons up to 1117 cm⁻¹, and where such bonds swing, as in a molecular ion, this method can overstate four-phonon scattering.", "In its harmonic spectrum, by frozen waves, a mode at Γ or on the zone's boundary is too soft, beside the calculation's noise, to be sure of its frequency or that it's real."]}, "run_times": {"this_property": ["Drawing of randomly displaced supercells: 3 s on 4 vCPUs (AMD EPYC).", "r²SCAN single point, 52 runs: from 8 s (126 atoms, 2 k-points) to 63 s (210 atoms, 2 k-points) on 16 vCPUs, summing to 19 min.", "r²SCAN DFPT permittivity and Born charges with their ground state (42 atoms, 36 k-points, further k-points of its own for the field's response): 25 s on 16 vCPUs (AMD EPYC).", "phono3py and FourPhonon, phonon Boltzmann transport with three-phonon scattering and randomly sampled four-phonon processes, after a fit of force constants to given forces (42 atoms, 125 three-phonon q-points): 7.6 min on 16 vCPUs (AMD EPYC).", "Together these used 7.3 vCPU-hours."]}}